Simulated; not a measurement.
{"stack_from_the_bottom_up": "Ru(0001) | AlNi-terminated Ni5Al3(001)", "subject": "The electrical resistance and the adhesion of a clean, sharp join of two conductors, as at the floor of a via in a chip's wiring.", "series": ["Sharp joins with Ru(0001) (what changes is the other conductor, and with it the match of the lattices)", "Sharp joins with AlNi-terminated Ni5Al3(001) (what changes is the other conductor, and with it the match of the lattices)"], "method": {"structure": "Plane-wave PAW r²SCAN in our DFT code, at 0 K, with a smooth cutoff centred on 480 eV and no spin–orbit coupling. The slab has 171 atoms and 96 Å², with vacuum beyond it and a dipole correction. Its crystals share one plane lattice, at which each bulk was relaxed along the normal. Each lead's outer planes keep that bulk's spacing, and the upper ones move as one block. The rest was relaxed with 8 k-points in the plane and 0.2 eV of Gaussian smearing, without spin.", "search": "The learned potentials PET-MAD-XS and PET-MAD proposed forms, in 360 relaxations and short anneals. Those varied each crystal's translation and twin, and the number of each lead's atoms at its face (by whole formula units), which come from or go to its bulk. 2 of 2 independent searches ended within 0.01 J/m² of PET-MAD's lowest. r²SCAN relaxed 3 forms, and the lowest that kept both leads' crystals whole is given. The faces, their terminations and orientation, and the repeat were chosen, and not searched. The interfaces were kept sharp, so mixing and reaction weren't tried.", "resistance": "Landauer transmission at zero bias between two semi-infinite perfect crystals, from plane-wave PAW DFT in our DFT code, in r²SCAN, PBEsol and LAK (the meta-GGA of Lebeda, Aschebrock and Kümmel), all on one structure. The junction's potential comes from a slab of 342 atoms, with about 15 Å or more of each crystal, k-points that span 38 Å or more, a Gaussian smearing of 0.1 eV and no search for lower electronic states. Each crystal's potential comes from a bulk run of its own. The plane waves fade out smoothly around 480 eV in r²SCAN, 360 eV in PBEsol and 570 eV in LAK. The conductance per area, G, is averaged over the electrons' energies at 300 K, with the atoms at rest, and is summed over 52 inequivalent k-points in r²SCAN, on a fixed mesh of 10×10. With G₁ and G₂ the perfect crystals' ballistic conductances, the specific resistance is 1/G − (1/G₁ + 1/G₂)/2, a formula that takes the arriving electrons' directions to be randomised. 1 fΩ m² is 10⁻¹⁵ Ω m².", "adhesion": "The work of adhesion parts two materials. A bare lead is left with a perfect, pure face, for which any atoms come from or go to its bulk. Each half keeps the stack's plane lattice, and was shaken and relaxed by r²SCAN, with no search for reconstructions. The energies are single points with 18 k-points and 0.15 eV of smearing, extrapolated to none, each with a search for lower electronic states, which tries other magnetic orders in r²SCAN only. PBEsol and RPBE use r²SCAN's structures, scaled evenly to their own mean volume of the two leads."}, "checks_and_errors": {"resistance": "This method missed its lab check. On sharp joins of 27 pairs of elemental metals, the main method differed from the resistances measured in cold, mostly sputtered multilayers by a factor of 1.8 on average, with 16 too high, and several off by over threefold. A magnet counted by a quarter of the sum of its two spins' resistances. Without the 4 pairs that mix most in those samples the mean factor was 1.6. Where two pairs' measurements differ by over 75%, it ordered them rightly 83% of the time. Through a layer of h-BN it was many orders of magnitude under the one measurement, whose transferred sheet may not have been in clean contact. We found no usable measurement for a conducting liner, a residue or a compound's join. As a second code, SIESTA with TBtrans repeated 88 of our smaller junctions in PBEsol, on the same structures and by the same formula. Of those, 53 had a liner or residue, and 81 were drawn at random. It gave no result on 2 more. It hadn't finished 2 more. Our DFT code's whole resistance differed from SIESTA's by a median 1.9%, and by at most 17%.", "adhesion": "Works of adhesion missed our lab check, on 12 similar pairs, nearly all with Cu. Clean cells at 0 K differed from the measurements, most of which were made hot, by 99% of their size on average (10 too high).", "our_tests_of_these_stacks": "In 12 stacks, longer leads with refined k-points moved the resistance by under 4%, but by 9% through graphene. In eight, denser k-points moved the work by under 1%. Relaxing 4 Å more of each lead moved the work by up to 3%, and the resistance by up to 4% in six joins and by 5, 9 and 21% through three crystalline films. In 12 joins drawn at random, a search of twice the effort from another seed found a form over 0.01 J/m² lower once, by 0.02 J/m². Another orientation can change both values far more. ", "limits": "A real join is often rough, mixed or contaminated. A small repeat has no widely spaced misfit dislocations, and fixes the crystals' orientation and strain."}, "layers_in_r²SCAN": {"lower Ru": {"crystal": "hcp", "surface_cells": 15, "principal_strains_in_the_plane_percent": [2.7, -1.4], "strain_along_the_normal_percent": -0.3}, "upper Ni5Al3": {"crystal": "space group Cmmm", "axes_of_its_indices_A": [6.6, 7.4, 3.7], "surface_cells": 4, "principal_strains_in_the_plane_percent": [1.4, -2.6], "strain_along_the_normal_percent": 0.4, "least_angle_between_its_closest_rows_and_those_of_the_crystal_below_deg": 14}, "atoms_added_to_the_lower_and_the_upper_lead's_perfect_face": [0, 0]}, "resistance": {"by_method": {"r²SCAN": {"specific_resistance_fOhm_m2": 1.93, "conductance_per_fOhm_m2": 0.3346, "perfect_crystal's_ballistic_conductance_per_fOhm_m2": {"lower Ru": 1.68, "upper Ni5Al3": 0.658}, "percent_of_channels_reflected": {"lower Ru": 80.1, "upper Ni5Al3": 49.2}, "percent_that_must_reflect_for_want_of_a_channel_at_the_same_wavevector_of_this_cell": {"lower Ru": 61.0, "upper Ni5Al3": 0.0}, "change_in_the_resistance_on_every_other_k_point_percent": -1.3}, "PBEsol": {"specific_resistance_fOhm_m2": 1.92, "conductance_per_fOhm_m2": 0.3365, "perfect_crystal's_ballistic_conductance_per_fOhm_m2": {"lower Ru": 1.67, "upper Ni5Al3": 0.668}, "percent_of_channels_reflected": {"lower Ru": 79.8, "upper Ni5Al3": 49.6}, "percent_that_must_reflect_for_want_of_a_channel_at_the_same_wavevector_of_this_cell": {"lower Ru": 60.0, "upper Ni5Al3": 0.0}, "change_in_the_resistance_on_every_other_k_point_percent": -0.5}, "LAK": {"specific_resistance_fOhm_m2": 1.96, "conductance_per_fOhm_m2": 0.3295, "perfect_crystal's_ballistic_conductance_per_fOhm_m2": {"lower Ru": 1.69, "upper Ni5Al3": 0.642}, "percent_of_channels_reflected": {"lower Ru": 80.5, "upper Ni5Al3": 48.7}, "percent_that_must_reflect_for_want_of_a_channel_at_the_same_wavevector_of_this_cell": {"lower Ru": 62.0, "upper Ni5Al3": 0.0}, "change_in_the_resistance_on_every_other_k_point_percent": -0.9}}, "range_across_methods_as_percent_of_their_mean": 1.9, "what_it_adds_to_a_via_of_10_by_10_nm_in_r²SCAN_ohm": 19.3, "specific_resistance_if_the_join_scattered_every_electron_at_random_from_r²SCAN's_leads_fOhm_m2": 1.06}, "adhesion": {"lower Ru | upper Ni5Al3": {"work_of_adhesion_J_m2": {"r²SCAN": 4.09, "PBEsol": 4.29, "RPBE": 3.4}, "work_functions_of_the_parted_faces_in_r²SCAN_eV": {"lower half": 4.94, "upper half": 4.76}}}, "other_low_forms": [{"r²SCAN_energy_over_the_given_form_J_m2": 0.005, "r²SCAN_specific_resistance_fOhm_m2": 1.98}], "with_copper_for_comparison": {"Cu(111) | Ru(0001)": {"specific_resistance_fOhm_m2": {"r²SCAN": 1.05, "PBEsol": 1.06, "LAK": 1.04}, "work_of_adhesion_J_m2": {"r²SCAN": 3.33, "PBEsol": 3.56, "RPBE": 2.57}}, "Cu(111) | AlNi-terminated Ni5Al3(001)": {"specific_resistance_fOhm_m2": {"r²SCAN": 1.48, "PBEsol": 1.47, "LAK": 1.54}, "work_of_adhesion_J_m2": {"r²SCAN": 3.0, "PBEsol": 3.11, "RPBE": 2.31}}}, "bonds_and_charges_in_r²SCAN": {"lower Ru | upper Ni5Al3": {"spacing_of_the_two_first_layers_A": 2.18, "their_ranges_of_heights_A": [0.14, 0.11], "pairs_of_the_two_materials": {"Ru-Al": {"shortest_A": 2.42, "within_3.19_A": {"per_nm2": 22.9, "mean_A": 2.69}}, "Ru-Ni": {"shortest_A": 2.46, "within_3.3_A": {"per_nm2": 25.0, "mean_A": 2.71}}}, "atoms_at_the_interface": {"lower Ru": {"Ru": {"atoms": 15, "mean_bader_charge_e": -0.32, "mean_hirshfeld_moment_muB": 0.0}}, "upper Ni5Al3": {"Al": {"atoms": 8, "mean_bader_charge_e": 1.95, "mean_hirshfeld_moment_muB": 0.0}, "Ni": {"atoms": 8, "mean_bader_charge_e": -1.12, "mean_hirshfeld_moment_muB": 0.0}}}}, "the leads' deeper relaxed planes": {"lower Ru": {"Ru": {"atoms": 30, "mean_bader_charge_e": 0.01, "mean_hirshfeld_moment_muB": 0.0}}, "upper Ni5Al3": {"Al": {"atoms": 16, "mean_bader_charge_e": 2.01, "mean_hirshfeld_moment_muB": 0.0}, "Ni": {"atoms": 32, "mean_bader_charge_e": -1.13, "mean_hirshfeld_moment_muB": 0.0}}}, "net_bader_charge_e_per_nm2": {"lower Ru": -4.8, "upper Ni5Al3": 4.8}}, "notes": ["r²SCAN found moments of up to 0.6 μB in the stack and 0.6 μB in the upper half, counting the slab's far faces. The other methods' single points lost them, so those moments may be an artefact of r²SCAN."], "structure": {"about": "The relaxed slab. Its first 30 atoms and its next 32 are perfect crystal, which the lower and the upper lead continue.", "cell_A": [[9.826, 0.0, 0.0], [0.7694, 9.7881, 0.0], [0.0, 0.0, 34.0]], "atoms_A": [["Ru", 0.005, 0.005, 8.624], ["Ru", 0.865, 2.615, 8.624], ["Ru", 1.726, 5.225, 8.624], ["Ru", 2.586, 7.835, 8.624], ["Ru", 2.677, 0.657, 8.624], ["Ru", 3.537, 3.267, 8.624], ["Ru", 4.397, 5.878, 8.624], ["Ru", 5.257, 8.488, 8.624], ["Ru", 5.348, 1.31, 8.624], ["Ru", 6.208, 3.92, 8.624], ["Ru", 7.069, 6.53, 8.624], ["Ru", 7.929, 9.14, 8.624], ["Ru", 8.02, 1.962, 8.624], ["Ru", 8.88, 4.572, 8.624], ["Ru", 9.74, 7.183, 8.624], ["Ru", 1.081, 8.261, 6.5], ["Ru", 1.172, 1.083, 6.5], ["Ru", 2.032, 3.693, 6.5], ["Ru", 2.893, 6.303, 6.5], ["Ru", 3.753, 8.913, 6.5], ["Ru", 3.844, 1.735, 6.5], ["Ru", 4.704, 4.346, 6.5], ["Ru", 5.564, 6.956, 6.5], ["Ru", 6.424, 9.566, 6.5], ["Ru", 6.515, 2.388, 6.5], ["Ru", 7.376, 4.998, 6.5], ["Ru", 8.236, 7.608, 6.5], ["Ru", 8.327, 0.43, 6.5], ["Ru", 9.187, 3.04, 6.5], ["Ru", 10.047, 5.651, 6.5], ["Al", 4.233, 4.813, 24.693], ["Al", 9.146, 4.813, 24.693], ["Al", 4.617, 9.707, 24.693], ["Al", 9.53, 9.707, 24.693], ["Al", 1.258, 2.065, 24.693], ["Al", 6.171, 2.065, 24.693], ["Al", 1.643, 6.959, 24.693], ["Al", 6.556, 6.959, 24.693], ["Ni", 3.752, 2.351, 24.693], ["Ni", 8.665, 2.351, 24.693], ["Ni", 4.137, 7.245, 24.693], ["Ni", 9.05, 7.245, 24.693], ["Ni", 1.738, 4.527, 24.693], ["Ni", 6.651, 4.527, 24.693], ["Ni", 2.123, 9.422, 24.693], ["Ni", 7.036, 9.422, 24.693], ["Al", 2.745, 3.439, 26.565], ["Al", 7.658, 3.439, 26.565], ["Al", 3.13, 8.333, 26.565], ["Al", 8.043, 8.333, 26.565], ["Ni", 5.01, 0.992, 26.565], ["Ni", 0.097, 0.992, 26.565], ["Ni", 5.394, 5.886, 26.565], ["Ni", 0.481, 5.886, 26.565], ["Ni", 2.553, 0.992, 26.565], ["Ni", 7.466, 0.992, 26.565], ["Ni", 2.938, 5.886, 26.565], ["Ni", 7.851, 5.886, 26.565], ["Ni", 5.202, 3.439, 26.565], ["Ni", 0.289, 3.439, 26.565], ["Ni", 5.587, 8.333, 26.565], ["Ni", 0.674, 8.333, 26.565], ["Ru", 1.024, 8.273, 15.05], ["Ru", 1.167, 1.002, 14.932], ["Ru", 2.076, 3.624, 14.983], ["Ru", 2.903, 6.241, 15.05], ["Ru", 3.689, 8.851, 14.986], ["Ru", 3.844, 1.667, 14.911], ["Ru", 4.718, 4.222, 14.95], ["Ru", 5.486, 6.952, 14.932], ["Ru", 6.361, 9.568, 14.911], ["Ru", 6.629, 2.488, 14.933], ["Ru", 7.364, 5.023, 14.942], ["Ru", 8.175, 7.653, 14.983], ["Ru", 8.208, 0.45, 14.951], ["Ru", 9.216, 3.023, 14.942], ["Ru", 10.055, 5.652, 15.014], ["Ru", 10.571, 9.776, 12.894], ["Ru", 0.885, 2.617, 12.882], ["Ru", 1.72, 5.205, 12.902], ["Ru", 2.555, 7.804, 12.913], ["Ru", 2.667, 0.64, 12.867], ["Ru", 3.536, 3.246, 12.849], ["Ru", 4.38, 5.846, 12.895], ["Ru", 5.242, 8.476, 12.868], ["Ru", 5.364, 1.322, 12.863], ["Ru", 6.228, 3.946, 12.837], ["Ru", 7.075, 6.545, 12.881], ["Ru", 7.91, 9.138, 12.849], ["Ru", 8.051, 1.978, 12.837], ["Ru", 8.903, 4.591, 12.897], ["Ru", 9.723, 7.175, 12.902], ["Ru", 1.077, 8.252, 10.765], ["Ru", 1.167, 1.072, 10.75], ["Ru", 2.036, 3.692, 10.75], ["Ru", 2.889, 6.294, 10.765], ["Ru", 3.743, 8.899, 10.767], ["Ru", 3.845, 1.725, 10.744], ["Ru", 4.706, 4.342, 10.743], ["Ru", 5.558, 6.946, 10.751], ["Ru", 6.419, 9.563, 10.744], ["Ru", 6.528, 2.395, 10.739], ["Ru", 7.39, 5.009, 10.742], ["Ru", 8.24, 7.606, 10.75], ["Ru", 8.328, 0.427, 10.743], ["Ru", 9.205, 3.049, 10.742], ["Ru", 10.054, 5.652, 10.763], ["Al", 4.081, 5.075, 17.178], ["Al", 8.942, 4.628, 17.084], ["Al", 3.998, 0.058, 17.099], ["Al", 9.78, 9.54, 17.178], ["Al", 1.092, 2.237, 17.114], ["Al", 5.945, 1.854, 17.171], ["Al", 1.779, 7.087, 17.191], ["Al", 6.713, 6.781, 17.114], ["Ni", 3.606, 2.675, 17.144], ["Ni", 8.386, 2.146, 17.142], ["Ni", 4.228, 7.448, 17.161], ["Ni", 9.206, 7.12, 17.185], ["Ni", 1.623, 4.695, 17.186], ["Ni", 6.42, 4.265, 17.14], ["Ni", 2.332, 9.497, 17.161], ["Ni", 7.349, 9.248, 17.142], ["Al", 2.6, 3.59, 19.061], ["Al", 7.512, 3.308, 19.032], ["Al", 3.269, 8.461, 19.073], ["Al", 8.182, 8.18, 19.062], ["Ni", 4.987, 0.973, 19.097], ["Ni", 0.1, 1.004, 19.027], ["Ni", 5.405, 5.889, 19.026], ["Ni", 0.479, 5.886, 19.068], ["Ni", 2.559, 1.131, 19.015], ["Ni", 7.455, 0.858, 19.081], ["Ni", 2.93, 6.024, 19.113], ["Ni", 7.865, 5.736, 19.035], ["Ni", 5.064, 3.439, 19.082], ["Ni", 9.962, 3.466, 19.034], ["Ni", 5.726, 8.329, 19.016], ["Ni", 0.811, 8.316, 19.113], ["Al", 4.207, 4.853, 20.934], ["Al", 9.104, 4.777, 20.944], ["Al", 4.655, 9.742, 20.968], ["Al", 9.567, 9.681, 20.934], ["Al", 1.216, 2.103, 20.923], ["Al", 6.127, 2.025, 20.952], ["Al", 1.679, 6.992, 20.967], ["Al", 6.591, 6.914, 20.922], ["Ni", 3.694, 2.393, 20.927], ["Ni", 8.613, 2.321, 20.928], ["Ni", 4.192, 7.297, 20.942], ["Ni", 9.085, 7.203, 20.977], ["Ni", 1.696, 4.564, 20.978], ["Ni", 6.615, 4.478, 20.93], ["Ni", 2.179, 9.471, 20.942], ["Ni", 7.073, 9.361, 20.928], ["Al", 2.727, 3.455, 22.824], ["Al", 7.634, 3.417, 22.82], ["Al", 3.156, 8.356, 22.825], ["Al", 8.058, 8.314, 22.824], ["Ni", 5.009, 0.991, 22.832], ["Ni", 0.095, 0.996, 22.811], ["Ni", 5.397, 5.885, 22.811], ["Ni", 0.48, 5.886, 22.819], ["Ni", 2.549, 1.018, 22.822], ["Ni", 7.465, 0.968, 22.814], ["Ni", 2.944, 5.906, 22.824], ["Ni", 7.848, 5.863, 22.821], ["Ni", 5.177, 3.44, 22.815], ["Ni", 0.264, 3.439, 22.82], ["Ni", 5.613, 8.327, 22.821], ["Ni", 0.695, 8.339, 22.823]]}, "run_times": ["r²SCAN relaxation of a bulk crystal, in our DFT code (2 atoms): 8 s on 8 vCPUs (AMD EPYC).", "r²SCAN relaxation of a bulk crystal, in our DFT code (8 atoms): 45 s on 16 vCPUs (Intel Xeon).", "r²SCAN relaxation of the bulk crystals on their common plane lattice, in our DFT code (8 atoms): 39 s on 16 vCPUs (AMD EPYC).", "search for the stack's forms with the learned potentials PET-MAD-XS and PET-MAD, 2 runs (171 atoms): 663 to 991 s each on 16 vCPUs (AMD EPYC, Intel Xeon).", "r²SCAN relaxation of the stack, in our DFT code, 3 runs (171 atoms): 20 to 33 s each on one H100.", "r²SCAN single point, in our DFT code, in which at least one calculation stopped for want of memory, 2 runs: 2,976 to 15,744 s each on 32 vCPUs (Intel Xeon).", "r²SCAN single point, in our DFT code, 2 runs (171 atoms): 456 to 601 s each on one H100.", "r²SCAN relaxation of one of the parted halves, in our DFT code, 2 runs (75 to 96 atoms): 231 to 269 s each on 16 vCPUs (Intel Xeon).", "r²SCAN single point, in our DFT code, 2 runs (75 to 96 atoms): 3,733 to 5,020 s each on 16 vCPUs (AMD EPYC, Intel Xeon).", "PBEsol relaxation of a bulk crystal, in our DFT code, 2 runs (2 to 8 atoms): 10 to 44 s each on 16 vCPUs (AMD EPYC, Intel Xeon).", "PBEsol single point, in our DFT code (75 atoms): 974 s on 16 vCPUs (Intel Xeon 6975P-C).", "RPBE relaxation of a bulk crystal, in our DFT code, 2 runs (2 to 8 atoms): 13 to 28 s each on 16 vCPUs (AMD EPYC, Intel Xeon).", "RPBE single point, in our DFT code (75 atoms): 632 s on 16 vCPUs (AMD EPYC).", "PBEsol single point, in our DFT code (96 atoms): 335 s on 32 vCPUs (Intel Xeon).", "RPBE single point, in our DFT code, 2 runs (96 to 171 atoms): 18 to 38 s each on one H100.", "PBEsol single point, in our DFT code (171 atoms): 40 s on one H100.", "r²SCAN transmission in our DFT code, 2 runs (342 atoms): 235 to 248 s each on one H100.", "PBEsol transmission in our DFT code (342 atoms): 189 s on one H100.", "LAK transmission in our DFT code (342 atoms): 401 s on one H100."]}